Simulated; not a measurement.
{"conductor": "WSi2 (C11b)", "space_group": "I4/mmm (139)", "shape": "a free-standing wire along [110]", "atoms_in_the_bare_cut's_repeat": "W24Si48", "nominal_diameter_nm_at_r²SCAN's_lattice": 1.65, "series": ["The wires of WSi2 (C11b) along [110]"], "about": "The ballistic conductance counts the channels that are open along the current, with the atoms at rest. It's the most that this perfect periodic structure could pass, with ideal contacts, and isn't a resistivity: a real line conducts far less once it's longer than a mean free path, and roughness can scatter its surface's states most.", "method": "Plane-wave PAW DFT in VASP, in r²SCAN, PBEsol and RPBE, at 450 eV, with the datasets Si and W_sv, about 11 Å of vacuum and no dipole correction. The structure is r²SCAN's, and in PBEsol and RPBE it's scaled evenly to that method's own bulk volume, without being relaxed again. The self-consistent run, which gives the work function, has a Gaussian smearing of 0.06 eV, and k-points that span 60 Å or more. In its fixed potential we took the bands and their slopes at 54 k-points in r²SCAN, on a mesh that is 3 times as fine near the Fermi level. Our own script then continued each level linearly across its cell of that mesh, found the chemical potential at 300 K, and averaged the number of open channels over the electrons' energies. The bulk's values are calculated likewise, along the same direction. The nominal diameter and cross-section are those of a cylinder that holds the conductor's atoms at the bulk's mean volume for an atom. The excess energy is at 0 K, over as much of the bulk crystal as its atoms make. 1 fΩ m² is 10⁻¹⁵ Ω m², and one quantum is 77.5 µS.", "structure_found_by": "Of the round cuts of about this diameter through the crystal, we took the one that breaks the fewest bonds for its girth and keeps near the formula, by a count of bonds and not by DFT. It keeps r²SCAN's bulk lattice along its axis, in the shortest repeat. PBEsol relaxed all its atoms, both as cut and from a shaken start with no symmetry. The shaken one ended no lower, to within 17 meV, so r²SCAN then relaxed the other. Longer repeats and other packings weren't searched, so it needn't be the lowest form, and a real wire might reconstruct or break up. r²SCAN's relaxation has 0.1 eV of smearing, and k-points that span 40 Å or more. With those it also tried a start with parallel moments and one with mixed signs. The cell is 0.015 eV lower with moments, so it was relaxed again with them, and the other methods start from those. Each method's final run also started from larger moments, whose state is taken, with no further relaxation, if it's over 3 meV lower. Another magnetic order may be lower still.", "tests": "Our sums gave free electrons' exact conductance within 1% in one, two and three dimensions, but they can miscount at a node or a small gap, usually upwards, unless the mesh there is very fine. Several metals' bulk conductances are within about 1% of those that a second code, our DFT code, gave by another method, and CoSi's and CuAl2's within 3%. A finer mesh moved most tested bulks' by at most about 1%. In six wires, of Cu, Ru, Mo, NiAl, CoSi and NbAs, a cutoff of 600 eV, 5 Å more vacuum or denser k-points in the self-consistent run moved r²SCAN's conductance by at most 1.3%, its excess energy by 0.2% and its work function by 0.09 eV (2%). Two other settings matter more. ", "lab_check": "The conductance hasn't been checked against measurements. The work functions missed our check, on 24 clean faces of ten elements, in films of 1.5 nm or more, against Derry, Kern and Worth's recommended values (as arXiv:1902.07811 quotes them). On average r²SCAN's were 0.28 eV (5.9%) off, PBEsol's 0.20 eV (4.2%) and RPBE's 0.41 eV (8.7%), mostly too low, where our mark was 5%. Their changes between faces were 38 to 43% off, against a mark of 35%, though about 89% had the right sign.", "doubts": ["Some of these results are doubtful; see the notes after them."], "results": {"r²SCAN": {"ballistic_conductance_along": {"[110]": {"in_quanta_of_2e2_over_h": 4.5, "per_area_of_the_cross_section_per_fOhm_m2": 0.164, "the_bulk's_per_fOhm_m2": 0.131, "over_the_bulk's": 1.25, "quanta_with_the_chemical_potential_shifted_by_eV": {"-0.2": 6.36, "-0.1": 4.66, "+0.1": 4.85, "+0.2": 5.73}, "percent_in_the_up_spin": 66, "conductivity_over_the_bulk's_if_all_states_had_one_lifetime": 0.297}}, "density_of_states_at_the_chemical_potential_per_eV_and_atom_of_the_conductor": 0.397, "the_bulk's_density_of_states": 0.0638, "work_function_eV": 4.48, "excess_energy_eV_per_atom": 0.524, "excess_energy_per_nominal_surface_J_m2": 2.57, "moments_in_the_atoms'_spheres_muB": {"least": -0.01, "most": 0.28, "sum": 1.2}}, "PBEsol": {"lengths_scaled_by": 0.9988, "ballistic_conductance_along": {"[110]": {"in_quanta_of_2e2_over_h": 4.88, "per_area_of_the_cross_section_per_fOhm_m2": 0.178, "the_bulk's_per_fOhm_m2": 0.138, "over_the_bulk's": 1.3, "quanta_with_the_chemical_potential_shifted_by_eV": {"-0.2": 7.51, "-0.1": 5.1, "+0.1": 5.73, "+0.2": 6.58}, "conductivity_over_the_bulk's_if_all_states_had_one_lifetime": 0.288}}, "density_of_states_at_the_chemical_potential_per_eV_and_atom_of_the_conductor": 0.517, "the_bulk's_density_of_states": 0.073, "work_function_eV": 4.49, "excess_energy_eV_per_atom": 0.557, "excess_energy_per_nominal_surface_J_m2": 2.74, "moments_in_the_atoms'_spheres_muB": "none"}, "RPBE": {"lengths_scaled_by": 1.0097, "ballistic_conductance_along": {"[110]": {"in_quanta_of_2e2_over_h": 4.83, "per_area_of_the_cross_section_per_fOhm_m2": 0.172, "the_bulk's_per_fOhm_m2": 0.133, "over_the_bulk's": 1.3, "quanta_with_the_chemical_potential_shifted_by_eV": {"-0.2": 7.11, "-0.1": 5.06, "+0.1": 5.62, "+0.2": 6.22}, "percent_in_the_up_spin": 56, "conductivity_over_the_bulk's_if_all_states_had_one_lifetime": 0.287}}, "density_of_states_at_the_chemical_potential_per_eV_and_atom_of_the_conductor": 0.499, "the_bulk's_density_of_states": 0.0739, "work_function_eV": 4.35, "excess_energy_eV_per_atom": 0.464, "excess_energy_per_nominal_surface_J_m2": 2.23, "moments_in_the_atoms'_spheres_muB": {"least": 0.0, "most": 0.14, "sum": 0.58}}}, "agreement_on_the_conductance_per_area": {"[110]": {"range_across_methods_as_percent_of_their_mean": 8, "it_is": "above the bulk's in every method"}}, "inside_the_wire": {"about": "In r²SCAN. The shares of the conductance along [110] weigh each state by its projections on the atoms' spheres, which favour d orbitals.", "a_bond_joins_atoms_of_the_ideal_cut_within_A": 3.13, "percent_of_the_bulk's_bonds_lost": 16, "mean_change_in_a_bond's_length_percent": -0.6, "widest_distance_across_between_nuclei_A": 15.7, "percent_of_atoms_that_lost_a_bond": 53, "percent_of_the_conductance_on_those": 67}, "structure_in_r²SCAN": {"repeat_A": [[4.5451, 0.0, 0.0]], "currents'_directions": {"[110]": [1.0, 0.0, 0.0]}, "atoms_A": [["Si", 2.273, 6.57, 12.615], ["Si", 0.0, 6.57, 11.287], ["W", 0.0, 6.576, 13.91], ["W", 2.273, 6.576, 9.993], ["Si", 0.0, 8.822, 12.61], ["Si", 2.273, 8.822, 11.292], ["W", 2.273, 8.826, 13.906], ["W", 0.0, 8.826, 9.997], ["Si", 0.0, 4.316, 12.615], ["Si", 2.273, 4.316, 11.288], ["Si", 2.273, 6.591, 15.227], ["Si", 0.0, 6.591, 8.675], ["W", 2.273, 4.341, 13.92], ["W", 0.0, 4.341, 9.982], ["Si", 0.0, 8.846, 15.239], ["Si", 2.273, 8.846, 8.664], ["Si", 0.0, 4.286, 15.235], ["Si", 2.273, 4.286, 8.667], ["Si", 2.273, 11.097, 12.605], ["Si", 0.0, 11.097, 11.297], ["Si", 0.0, 6.582, 16.516], ["Si", 2.273, 6.582, 7.387], ["W", 0.0, 11.06, 13.883], ["W", 2.273, 11.06, 10.019], ["Si", 2.273, 8.871, 16.524], ["Si", 0.0, 8.871, 7.378], ["Si", 2.273, 2.072, 12.616], ["Si", 0.0, 2.072, 11.286], ["Si", 2.273, 11.088, 15.183], ["Si", 0.0, 11.088, 8.719], ["Si", 2.273, 4.329, 16.492], ["Si", 0.0, 4.329, 7.411], ["W", 0.0, 2.09, 13.897], ["W", 2.273, 2.09, 10.005], ["W", 2.273, 6.582, 17.769], ["W", 0.0, 6.582, 6.133], ["Si", 2.273, 1.946, 15.267], ["Si", 0.0, 1.946, 8.636], ["W", 0.0, 8.848, 17.796], ["W", 2.273, 8.848, 6.107], ["Si", 0.0, 11.238, 16.445], ["Si", 2.273, 11.238, 7.457], ["W", 0.0, 4.366, 17.812], ["W", 2.273, 4.367, 6.09], ["Si", 0.0, 13.379, 12.631], ["Si", 2.273, 13.379, 11.271], ["Si", 0.0, 2.074, 16.589], ["Si", 2.273, 2.074, 7.313], ["W", 2.273, 13.242, 13.89], ["W", 0.0, 13.242, 10.012], ["Si", 0.0, 6.631, 19.01], ["Si", 2.273, 6.631, 4.892], ["W", 0.0, 11.092, 6.146], ["W", 2.273, 11.092, 17.756], ["Si", 0.0, 13.394, 15.081], ["Si", 2.273, 13.394, 8.821], ["Si", 0.0, -0.157, 12.545], ["Si", 2.273, -0.157, 11.357], ["Si", 2.273, 8.867, 19.064], ["Si", 0.0, 8.867, 4.839], ["W", 2.273, -0.092, 13.907], ["W", 0.0, -0.092, 9.995], ["Si", 2.273, 4.241, 19.039], ["Si", 0.0, 4.241, 4.864], ["W", 2.273, 2.229, 17.708], ["W", 0.0, 2.229, 6.194], ["Si", 0.0, -0.512, 14.86], ["Si", 2.273, -0.512, 9.042], ["Si", 2.273, 13.259, 16.453], ["Si", 0.0, 13.259, 7.449], ["Si", 0.0, 11.409, 18.788], ["Si", 2.273, 11.409, 5.114]], "their_moments_muB": [0.0, 0.0, 0.0, 0.0, 0.0, 0.0, 0.01, 0.01, 0.0, 0.0, 0.0, 0.0, 0.0, 0.0, 0.0, 0.0, 0.0, 0.0, 0.0, 0.0, 0.0, 0.0, 0.06, 0.06, 0.0, 0.0, 0.0, 0.0, -0.01, -0.01, 0.0, 0.0, 0.02, 0.02, 0.02, 0.02, 0.0, 0.0, 0.01, 0.01, 0.0, 0.0, 0.02, 0.02, 0.0, 0.0, 0.0, 0.0, 0.25, 0.25, 0.0, 0.0, 0.01, 0.01, 0.01, 0.01, 0.0, 0.0, 0.0, 0.0, 0.06, 0.06, 0.0, 0.0, 0.0, 0.0, 0.0, 0.0, 0.01, 0.01, 0.0, 0.0]}, "notes_on_the_results": {"doubts": ["It has moments in r²SCAN, unlike the bulk in these runs. r²SCAN tends to overestimate a metal's moments, so they may be too large or spurious.", "The methods differ by over half on the largest moment, which is part of their spread.", "Its moments gain only 15 meV, on few k-points, and weren't checked on denser ones, which removed some such gains in other wires."]}, "run_times": ["r²SCAN relaxation of a bulk crystal, in VASP, 2 runs (3 atoms): 59 to 133 s each on 16 vCPUs (AMD EPYC, Intel Xeon).", "r²SCAN bands of a bulk crystal, in VASP (3 atoms): 1,541 s on 32 vCPUs (Intel Xeon).", "PBEsol relaxation of a bulk crystal, in VASP, 2 runs (3 atoms): 16 to 63 s each on 16 vCPUs (AMD EPYC, Intel Xeon).", "PBEsol bands of a bulk crystal, in VASP (3 atoms): 377 s on 32 vCPUs (Intel Xeon).", "RPBE relaxation of a bulk crystal, in VASP, 2 runs (3 atoms): 25 to 100 s each on 16 vCPUs (AMD EPYC, Intel Xeon).", "RPBE bands of a bulk crystal, in VASP (3 atoms): 729 s on 32 vCPUs (AMD EPYC).", "PBEsol relaxation of a wire, in VASP, 2 runs (72 atoms): 5,200 to 7,310 s each on 32 vCPUs (AMD EPYC).", "r²SCAN relaxation of a wire, in VASP, 2 runs (72 atoms): 5,181 to 7,161 s each on 32 vCPUs (AMD EPYC, Intel Xeon).", "r²SCAN single point of a wire, in VASP, 3 runs (72 atoms): 5,303 to 9,953 s each on 32 vCPUs (AMD EPYC, Intel Xeon).", "r²SCAN bands of a wire, in VASP (72 atoms): 28,601 s on 32 vCPUs (AMD EPYC).", "r²SCAN single point of a bulk crystal, in VASP (3 atoms): 229 s on 16 vCPUs (Intel Xeon).", "PBEsol bands of a wire, in VASP (72 atoms): 19,466 s on 32 vCPUs (AMD EPYC).", "PBEsol single point of a wire, in VASP (72 atoms): 4,642 s on 32 vCPUs (AMD EPYC).", "PBEsol single point of a bulk crystal, in VASP (3 atoms): 71 s on 16 vCPUs (Intel Xeon).", "RPBE bands of a wire, in VASP (72 atoms): 29,009 s on 32 vCPUs (Intel Xeon).", "RPBE single point of a wire, in VASP (72 atoms): 3,452 s on 32 vCPUs (AMD EPYC).", "RPBE single point of a bulk crystal, in VASP (3 atoms): 90 s on 16 vCPUs (Intel Xeon)."]}